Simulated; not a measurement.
{"formula": "Ag8GeS6", "space_group": "Pna2_1", "property": "point defect", "of": {"defect": "interstitial Ge"}, "method": {"name": "r²SCAN supercell at one k-point, searched from several starting structures in PBEsol, corrected for its size, and set against HSE06's band edges", "program": "VASP 6.6.1, with our DFT code for the band edges and the permittivity, and pydefect 0.10.1 for the correction"}, "notes": ["Only its likeliest places were calculated, so a lower one may have been missed. Only the nearest neighbours are listed, so longer bonds may be left out.", "The remaining notes are on the crystal's structure and ground state.", "r²SCAN puts Cu's and Ag's filled d levels too high, so such a compound's gap is typically 0.6 to 1.1 eV too narrow, and can close."], "caution": "Some of these results are doubtful; see the notes after them.", "values": {"stable_charges": null, "transition_levels": null, "formation_energy_with_fermi_level_at_valence_band_top_eV": null, "formation_energy_with_fermi_level_in_mid_gap_eV": null}, "structure": {"cell": {"a": 15.187, "b": 7.489, "c": 10.618}, "sites": [["Ag", "4a", 0.0137, 0.0175, 0], ["Ag", "4a", 0.059, 0.2337, 0.2236], ["Ag", "4a", 0.0683, 0.5725, 0.9048], ["Ag", "4a", 0.0911, 0.6064, 0.5825], ["Ag", "4a", 0.1324, 0.2698, 0.7582], ["Ag", "4a", 0.2234, 0.0057, 0.9714], ["Ag", "4a", 0.2305, 0.8765, 0.5755], ["Ag", "4a", 0.2407, 0.6353, 0.7945], ["Ge", "4a", 0.1234, 0.7317, 0.2372], ["S", "4a", 0.004, 0.7274, 0.1164], ["S", "4a", 0.1139, 0.8259, 0.7549], ["S", "4a", 0.1204, 0.2709, -0.0056], ["S", "4a", 0.1217, 0.4942, 0.3631], ["S", "4a", 0.1276, 0.9727, 0.3612], ["S", "4a", 0.2402, 0.7286, 0.1125]], "relaxed_in": "r²SCAN", "starting_structure": "a measured one from the Crystallography Open Database"}, "ground_state": {"method": "r²SCAN", "program": "our DFT code", "energy_above_hull_meV_per_atom": 0, "magnetic_order": "none"}, "notes_on_the_results": {"notes": ["Charges from +4 to −2 were calculated, in a supercell of 120 atoms whose images lie 13.0 Å apart. There, at one mean-value k-point, away from Γ, VASP relaxed 25 defect structures with PBEsol, and then, with r²SCAN, the best at each charge that the defect held. A relaxation stops, often at its first step in the second functional, once it is predicted to gain under 4 meV more in the first or 8 meV in the second, and that gain is counted. One that runs out of steps may have up to 50 meV left. The size correction (after Kumagai and Oba) uses a static permittivity taken as 13.6 to 17.6 by axis. In our DFT code's perturbation theory with r²SCAN a polar vibration is too near zero in frequency to fix the permittivity, and that vibration is taken as real and very soft.", "The band edges are HSE06's, by our DFT code, 1.5 eV apart. Aligned by the mean electrostatic potential, HSE06's valence-band top lies 0.49 eV below r²SCAN's, and its conduction-band bottom 0.10 eV above r²SCAN's, whose gap is 0.94 eV with the supercell's settings. Unless it is said below, a deep level stays put while those edges move, so its depth changes by that edge's shift.", "The defect's levels aren't settled, since at a charge of +4 the whole cell rearranged. Started from the same rearrangement, the perfect supercell gains nothing that matters in PBEsol, so the rearrangement is the defect's own, and reaches too far for this cell.", "The study goes on without counting those runs of the defect, so none of the numbers below is settled. That leaves no calculated state at a charge of +4, though one there may be stable. It may lie far lower, so any formation energy below may be far too high, and any charge beyond those that were calculated is a guess. As the Fermi level rises through the gap, the defect's charge goes from +2 to 0. (+2/0) isn't settled: at a charge of +1, the search for a trapped electron found only one that has at most a quarter of its orbital on any one atom, and whose depth this method can't give. Whatever that state's energy, the charges +2 and 0 cross 1.22 eV above the valence-band top and 0.31 eV below the conduction-band bottom. The charge of 0 may not be stable at all, since the state at a charge of +1 may lie lower.", "At a charge of +2, it has 3 S at 2.40 to 2.75 Å and 2 Ag at 2.79 to 2.88 Å, and 2 Ag atoms have moved 1.2 to 1.5 Å away from it. At a charge of 0, it has 1 S at 2.20 Å, 1 Ge at 2.45 Å and 1 Ag at 2.67 Å, and one S atom has moved 1.3 Å away from it.", "Formation energy, not settled: 1.49 eV with the Fermi level in mid-gap (−0.04 eV at the valence-band top and 2.40 eV at the conduction-band bottom), under the conditions of growth that favour the defect most, with a chemical potential, counted from the element at 0 K, of −0.22 eV for Ge, in equilibrium with elemental Ag and solid Ag₁₀Ge₃S₁₁ (structure by analogy). Under the conditions that favour it least, it costs 1.58 eV more. Where the energy is below zero, the defect would form until it had moved the Fermi level.", "At a charge of +4, 0 and −2 at least one starting structure didn't settle, or rearranged the whole cell, and is left out.", "These further numbers aren't settled. A state at a charge of +1 isn't counted, since a carrier might trap itself more deeply. If it is counted, then by r²SCAN's own states, at +2, +1, 0, −1 and −2, (+2/+1) lies 0.12 eV inside the conduction band. At a charge of +1 the search for a trapped electron found one that is bound by 0.18 eV, but only 20% of it lies on its leading atom. The distortion that traps the electron costs 0.46 eV, so that its light would peak at 0.89 eV."], "on_the_method": {"known_error": "This sort of defect wasn't checked systematically, but donors' levels deeper than 0.1 eV were 0.4 eV from measured ones on average, and anion vacancies' 0.6 eV; formation energies were 0.5 eV off for Schottky and Frenkel pairs, nearly all in halides, and a like calculation of neutral oxygen vacancies was 0.8 eV off."}}, "run_times": {"this_property": ["Our DFT code, r²SCAN single point (60 atoms, 12 k-points): 22 s on 16 vCPUs (AMD EPYC).", "Our DFT code, HSE06 single point (60 atoms, 4 k-points): 5.1 min on 32 vCPUs (AMD EPYC).", "Our DFT code, r²SCAN single point with band energies (60 atoms, 16 k-points, bands at 4 k-points): 32 s on 16 vCPUs (AMD EPYC).", "Our DFT code, r²SCAN DFPT Γ-point phonons, permittivity and Born charges with their ground state (60 atoms, 24 k-points, 90-point k-mesh for the density and further k-points of its own for the field's response): 20 min on 32 vCPUs (AMD EPYC).", "pydefect, finite-size charge corrections, 29 runs: 2 to 8 s each on 4 vCPUs (AMD EPYC), summing to 91 s.", "Its runs, timed or not, include those on the perfect crystal, and any on an element, but not those behind its hull of competing phases."]}}